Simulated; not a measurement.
{"formula": "K3Ca2PaS6", "space_group": "C2/m", "property": "electric field gradients and quadrupole couplings", "method": {"name": "r²SCAN+rVV10", "program": "dft", "known_error": "In our tests on 74 crystals, 83 quadrupole couplings of various elements lay typically 10% from the measured ones, and within 25% four times in five, though small ones can be far off."}, "notes": ["The gradients are for atoms at rest. Vzz is the tensor's principal value of largest size. A coupling is the size of eQVzz/h, for the isotope's tabulated quadrupole moment Q (Stone, IAEA, INDC(NDS)-0833, 2021). A site's number counts its element's sites in the structure's order. The gradients are calculated with harder PAW data than usual, which can change the gradients at elements other than Pa by about a tenth.", "Spin–orbit coupling is left out, which can move the gradients at and beside Pa. In our tests it moved some heavy elements' by next to nothing, and Bi's in Bi₂Se₃ by over half.", "The remaining notes are on the crystal's structure and ground state.", "Few compounds of Pa have been made, so a missing competing phase is likelier than usual.", "The gap in r²SCAN+rVV10 is typically 20 to 30% too narrow, by our tests.", "With spin–orbit coupling a gap in r²SCAN+rVV10 is usually too narrow, so it needn't be nearer the real one than the gap without."], "caution": "Some of these results are doubtful; see the notes after them.", "structure": {"cell": {"a": 7.068, "b": 12.234, "c": 7.612, "beta": 108.01}, "sites": [["K", "2a", 0, 0, 0], ["K", "4g", 0, 0.3278, 0], ["Ca", "4h", 0, 0.1662, 0.5], ["Pa", "2d", 0, 0.5, 0.5], ["S", "4i", 0.2558, 0, 0.7059], ["S", "8j", 0.2253, 0.3429, 0.7048]], "relaxed_in": "r²SCAN+rVV10", "starting_structure": "a calculated one from the Alexandria database"}, "values": {"sites": {"K1": {"Vzz_1e21_V_per_m2": -2.13, "asymmetry": 0.29, "isotope": "39K", "quadrupole_coupling_size_MHz": 3.1, "highest_NQR_line_MHz": 1.57}, "K2": {"Vzz_1e21_V_per_m2": -1.82, "asymmetry": 0.0, "isotope": "39K", "quadrupole_coupling_size_MHz": 2.65, "highest_NQR_line_MHz": 1.33}, "Ca": {"Vzz_1e21_V_per_m2": 0.94, "asymmetry": 0.09, "isotope": "43Ca", "quadrupole_coupling_size_MHz": 0.932, "highest_NQR_line_MHz": 0.2}, "Pa": {"Vzz_1e21_V_per_m2": 8.27, "asymmetry": 0.03, "Vzz_axis": "at 56° to its shortest bond (to S)"}, "S1": {"Vzz_1e21_V_per_m2": 0.141, "asymmetry": 0.91, "isotope": "33S", "quadrupole_coupling_size_MHz": 0.236, "highest_NQR_line_MHz": 0.133}, "S2": {"Vzz_1e21_V_per_m2": -0.157, "asymmetry": 0.59, "isotope": "33S", "quadrupole_coupling_size_MHz": 0.263, "highest_NQR_line_MHz": 0.139}}}, "ground_state": {"method": "r²SCAN+rVV10", "program": "dft", "energy_above_hull_meV_per_atom": 0, "magnetic_order": "none"}, "notes_on_the_results": {"notes": ["Where the asymmetry is near 1, Vzz's sign and axis say little."]}, "run_times": {"this_property": ["r²SCAN+rVV10 single point with electric field gradients (12 atoms, 135 k-points, 800 eV cutoff): 58 s on 16 vCPUs (Intel Xeon)."]}}